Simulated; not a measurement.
{"formula": "Sr2Cu2CoO2S2", "space_group": "I4/mmm", "property": "surface energy and band edges", "of": {"face": "(0 0 1)", "termination": "half a plane of Cu, with S at 1.38 Å beneath it as cut"}, "method": {"name": "r²SCAN on a slab", "program": "dft", "known_error": "Magnets with a gap are untested, and on ten faces of other crystals ionisation energies were on average 0.8 eV too low in r²SCAN and 0.4 eV off in HSE06, and up to 1.7 and 1.1 too low."}, "notes": ["The slab was started in the crystal's magnetic order, and no other was tried at the face.", "The moments are sizes, for each element's outermost atoms, however deep those lie. Each is within a sphere whose radius is about 0.4 of its atom's shortest bond, so a change in that bond at the face changes the value by that alone.", "The cut leaves half of one plane on each side, and a face that ends in a whole plane can have very different values.", "The cut breaks 25.8 Cu–S (2.41 Å) bonds per nm², besides 12.9 Cu–Cu (2.76 Å) contacts, for the two new faces together.", "The slab's atoms weren't shaken in DFT, so any distortion that orders the orbitals at the face may have been missed. In our tests with a U on six faces whose ions have a choice of orbitals, shaking lowered two surface energies, by 12 and 23%.", "The slab is bare and stoichiometric. A learned potential (PET-OMat) chose its cut and starting positions, from which r²SCAN relaxed it, with its middle held. A reconstruction may have been missed.", "The remaining notes are on the crystal's structure and ground state.", "r²SCAN can choose the wrong magnetic order, or give one to a crystal that really has none.", "r²SCAN puts the magnetic metals Cr, Fe and Co too low in energy beside many of their compounds, so this crystal's energy above the hull may be too high."], "caution": "The crystal's structure or ground state is in some doubt; see the notes after the results.", "values": {"surface_energy_J_per_m2": 0.85, "ionisation_energy_eV": 5.07, "electron_affinity_eV": 3.71, "gap_at_face_eV": 1.36, "tensile_surface_stress_averaged_over_directions_N_per_m": -1.0, "outer_atoms_move_out_from_slab_middle_A": {"Cu": -0.57}, "moment_within_spheres_of_topmost_atoms_μB": {"Co": 2.36}, "their_moment_within_spheres_in_the_crystal_μB": {"Co": 2.36}}, "structure": {"cell": {"a": 3.94, "c": 18.192}, "sites": [["Sr", "4e", 0, 0, 0.4076], ["Cu", "4d", 0, 0.5, 0.25], ["Co", "2a", 0, 0, 0], ["O", "4c", 0, 0.5, 0], ["S", "4e", 0, 0, 0.174]], "relaxed_in": "r²SCAN", "starting_structure": "a measured one from the Crystallography Open Database", "slab": {"atoms": 54, "thickness_A": 27.3, "surface_cell": {"a": 5.62, "b": 5.52, "gamma": 90.0}}}, "ground_state": {"method": "r²SCAN", "program": "dft", "energy_above_hull_meV_per_atom": 65, "magnetic_order": "antiferromagnetic"}, "notes_on_the_results": {"notes": ["A calculation of the band edges in HSE06 failed.", "The remaining notes are on the crystal's structure and ground state.", "In its magnetic order, a distortion strains the crystal by up to 0.9%, which is averaged out in the structure that is given.", "Without a U, the gap in r²SCAN of a compound with moments on an open d shell can be several times too narrow."]}, "run_times": {"this_property": ["The learned potential PET-OMat, first guess at the structure, which DFT may not use (18 atoms): 11 s on 4 vCPUs (AMD EPYC).", "The learned potential PET-OMat, screening and relaxations of candidate slabs, 5 runs: from 66 s (at most 96 atoms, 1 face) to 4.1 min (at most 96 atoms, 10 faces) on 16 vCPUs (AMD EPYC), summing to 11 min.", "r²SCAN single point, 19 runs (spin-polarised): from 30 s (36 atoms, 9 k-points, cell with vacuum) to 26 min (108 atoms, 6 k-points, cell with vacuum) on 16 vCPUs (AMD EPYC), summing to 2.2 h.", "r²SCAN single point, 3 runs (18 atoms, spin-polarised): from 42 s (48 k-points) to 80 s (63 k-points) on 4 vCPUs (AMD EPYC), summing to 3.0 min.", "r²SCAN relaxation in a fixed cell, 10 runs (spin-polarised, cell with vacuum): from 38 s (36 atoms, 9 k-points, 4 steps) to 20 min (72 atoms, 6 k-points, 11 steps) on 16 vCPUs (AMD EPYC), summing to 84 min.", "r²SCAN single point with band energies, 5 runs (spin-polarised, cell with vacuum): from 3.4 min (54 atoms, 16 k-points, bands at 28 k-points) to 31 min (108 atoms, 12 k-points, bands at 17 k-points) on 16 vCPUs (AMD EPYC), summing to 75 min.", "r²SCAN single point with band energies (18 atoms, 24 k-points, bands at 1 k-point, spin-polarised): 21 s on 4 vCPUs (AMD EPYC).", "HSE06 single point with band energies (18 atoms, 24 k-points, bands at 2 k-points, spin-polarised): 56 s on 16 vCPUs (AMD EPYC).", "HSE06 single point, with its SCF unconverged, 4 runs (spin-polarised, cell with vacuum): from 8.7 min (54 atoms, 4 k-points) to 31 min (72 atoms, 6 k-points) on 32 vCPUs (AMD EPYC), summing to 78 min.", "HSE06 single point, with its SCF unconverged, 4 runs (spin-polarised, cell with vacuum): from 5.9 min (36 atoms, 9 k-points) to 28 min (54 atoms, 4 k-points) on 16 vCPUs (AMD EPYC), summing to 60 min.", "HSE06 single point (72 atoms, 4 k-points, spin-polarised, cell with vacuum): 14 min on 16 vCPUs (AMD EPYC).", "Together these used 142 vCPU-hours.", "These runs were for 5 cuts of its faces together."]}}